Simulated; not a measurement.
{"formula": "Sr2InAlSe5", "space_group": "Cmc2_1", "property": "spin–orbit splittings at the band edges", "method": {"name": "r²SCAN with spin–orbit coupling", "program": "dft", "known_error": "In our tests on 11 semiconductors with no atom heavier than tellurium, r²SCAN's split-off energies were typically 5% under the measured ones (in Carrier and Wei, arXiv:cond-mat/0403409), while its gaps are usually too narrow, and its spin splittings have had only one test against measurement (Sakano et al., arXiv:1205.3005)."}, "notes": ["The bands, and so the gap, were made self-consistent with spin–orbit coupling, with no atom moved.", "Coordinates of k are in the reciprocal axes of the conventional cell.", "The remaining notes are on the crystal's structure and ground state.", "The gap in r²SCAN+rVV10 is typically 20 to 30% too narrow, by our tests."], "values": {"r²SCAN_gap_without_the_coupling_eV": 1.81, "r²SCAN_gap_with_the_coupling_eV": 1.71, "valence_top_at": "near k = (0.01, 0.01, 0)", "conduction_bottom_at": "Γ", "valence_spin_splitting_meV": 13, "valence_spin_splitting_coefficient_α_eV_Å": 0.34, "conduction_spin_splitting_meV": 0, "conduction_spin_splitting_coefficient_α_eV_Å": 0.09}, "structure": {"cell": {"a": 4.02, "b": 18.739, "c": 12.497}, "sites": [["Sr", "4a", 0, 0.1129, 0], ["Sr", "4a", 0, 0.121, 0.3714], ["In", "4a", 0, 0.2202, 0.6518], ["Al", "4a", 0, 0.437, 0.2374], ["Se", "4a", 0, 0.0467, 0.6304], ["Se", "4a", 0, 0.2837, 1.005], ["Se", "4a", 0, 0.3147, 0.3003], ["Se", "4a", 0, 0.3581, 0.6825], ["Se", "4a", 0, 0.4971, 0.4015]], "relaxed_in": "r²SCAN+rVV10", "starting_structure": "a calculated one from the Alexandria database"}, "ground_state": {"method": "r²SCAN+rVV10", "program": "dft", "energy_above_hull_meV_per_atom": 21, "magnetic_order": "none"}, "notes_on_the_results": {"notes": ["Without the coupling, neither edge is a threefold level that lies clear of the other bands, so no split-off energy is given.", "Spins at the valence edge: the band's two branches lie 13 meV apart. The edge lies 0.022 Å⁻¹ from Γ, where time reversal makes them meet, and 4.1 meV higher than the band there. Near Γ they part by 2αk, with a linear coefficient α of 0.34 eV Å along [1 0 0] and next to nothing across it. The spins keep mostly to one axis, along [0 1 0]. Their component along it makes up 100% of their squared length, with each direction of k weighted by its splitting squared. Rashba's pattern makes up 53% of the spins' squared length, with the same weights.", "Spins at the conduction edge: the band's two branches lie within 1 meV of each other. Near Γ they part by 2αk, with a linear coefficient α of 0.09 eV Å along [1 0 0], 0.07 along [0 1 0], and next to nothing at right angles to both. The spins circle round the point at right angles to k, in Rashba's pattern. Their component along any one axis makes up at most 64% of their squared length, with each direction of k weighted by its splitting squared. Rashba's pattern makes up 98% of the spins' squared length, with the same weights."]}, "run_times": {"this_property": ["r²SCAN single point, 2 runs (18 atoms): 18 s (20 k-points) and 41 s (80 k-points) on 4 vCPUs (AMD EPYC).", "r²SCAN single point with band energies (18 atoms, 20 k-points, bands at 48 k-points): 18 s on 16 vCPUs (AMD EPYC).", "r²SCAN single point with band energies, 2 runs (18 atoms, 20 k-points, bands at 10 k-points): 30 to 36 s each on 4 vCPUs (AMD EPYC).", "r²SCAN+SOC single point with band energies (18 atoms, 20 k-points, with a search for the band edges over many further k-points): 3.9 min on 16 vCPUs (AMD EPYC).", "Together these used 75 vCPU-minutes."]}}